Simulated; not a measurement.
{"material": "amorphous SiO₂/largely crystalline HfO₂ with an oxide layer of 75% Lu and 25% Sc", "family": "dipole layers between amorphous silica and largely crystalline hafnia", "design": {"dopant": "Sc", "codopant": "Lu", "share": 75}, "added_cations_1e14_per_cm2": {"Lu": 5.44, "Sc": 1.81}, "method": "Learned potentials made this structure. NEP89 quenched the two films, and PET-MAD relaxed them, and then, with every mass set to 25 u, melted the middle of the stack at 5000 K, held it at 3200 K for 4.5 ps, cooled it to 1400 K in 9 ps and then to 100 K, and relaxed it. r²SCAN at 500 eV (PAW, Γ point, dipole correction) then relaxed it for up to 12 steps, towards 0.12 eV/Å. Atoms tagged 0 stayed where the potentials put them, and those tagged 2 moved as one body. The undoped stacks' and crystalline oxides' values were calculated beforehand in the DFT code, with the same PAW files. A threshold shift is the vacuum step of a blank, which is the same stack with a layer of HfO₂, less this stack's.", "check_against_measurements": "This method missed its check: for six elements, differences between mean shifts were 0.32 V off, where 0.25 was allowed and predicting no change gives 0.44. That supports a large change's direction, and not its size. The other quantities are unchecked. No measured shift was compared for Lu. Measured with Sc alone, in other stacks: −0.05 V for a whole film of its oxide, with fixed charge taken out (Adachi et al., ECS Transactions 11(4), 157, 2007).", "limits": "There is no silicon channel, gate metal or fixed charge, and the layer was put at the interface by hand. The potentials have no explicit long-range electrostatics. PET-MAD's energies favour large dipoles more than r²SCAN's do, so it probably exaggerates differences between layers. The slab's free faces can set its gap. The melt's height is fixed by an assumed volume for each oxide, which the added thickness mostly repeats.", "note": "This is one small glass. Its step scatters from glass to glass by 0.6 to 1.2 V, depending on the layer, so only the mean of many is a prediction. A state's shares are as the DFT code divides it among the atoms, and another division would give other shares.", "zero_of_the_shifts": "The blank only adds HfO₂ to HfO₂, which should shift nothing, yet its vacuum step lies 0.26 ± 0.05 V from that of the stack with no layer, for an unknown cause. So the zero of these shifts is unsure by about that much, and those from the blank were mostly more negative than the measured ones. This layer's mean shift is negative from the blank and positive from the stack with no layer, so the calculation doesn't show which way it moves a threshold.", "threshold_shift_of_all_cells_V": {"mean": -0.256, "standard_error": 0.078, "cells": 124, "mean_from_the_stack_with_no_layer": 0.012}, "r2SCAN": {"vacuum_step_hafnia_less_silica_eV": -1.189, "slab_gap_eV": 4.313, "highest_filled_state_shares": {"Si": 0.0, "O": 0.85, "Hf": 0.01, "Lu": 0.1, "Sc": 0.04}, "lowest_empty_state_shares": {"Si": 0.0, "O": 0.39, "Hf": 0.6, "Lu": 0.0, "Sc": 0.0}, "threshold_shift_V": -0.664, "largest_force_left_eV_per_angstrom": 0.087, "dopants": {"Lu": {"effective_coordination_number": 5.56, "oxygen_bond_angstrom": 2.213, "share_of_its_oxygens_on_Si": 0.42, "share_of_its_oxygens_on_Hf": 0.62}, "Sc": {"effective_coordination_number": 4.61, "oxygen_bond_angstrom": 2.069, "share_of_its_oxygens_on_Si": 0.4, "share_of_its_oxygens_on_Hf": 0.4}}, "Si_O_Si_bridges": 42, "oxygens_on_one_Si": 12, "O_O_bonds": 0}, "structure_from_the_learned_potentials": {"cell_angstrom": [10.5, 10.5, 29.0], "elements": "Si Si Si O O O O O Si O O O O O O O O O Si O Si O O O Si O O O O O Si O Si O O Si Si O Si Si Si O O O Si O O O Si O O Si O Si Si O O O O O O O O Si O O O Si Si O Si Si Hf O O Hf Hf O Hf O O O O O O Hf O Hf O Hf Hf O O Hf Hf O O O O Hf O O Hf O O O O Hf Hf Hf O Hf O O O O O Hf O O O O O Hf O Hf Hf O Hf O O O Hf O Hf O O O O O Hf O O O Lu Sc Sc O Lu O O Lu O O O O Lu O O O O Lu O Lu", "tags": "10100011001001011011010010101011010110001111011001101101000110010101100012212221222112122222121212221112112111221111212111212122111122222121112111111111111111111111", "positions_angstrom": [[4.918, 9.581, 10.765], [5.356, 6.507, 5.973], [5.478, 1.67, 9.313], [4.18, 5.397, 5.812], [1.628, 4.806, 5.74], [1.114, 8.47, 7.907], [5.425, 1.439, 14.043], [4.776, 2.569, 10.46], [8.049, 5.33, 6.185], [6.78, 2.412, 8.638], [1.439, 9.755, 12.827], [6.089, 2.103, 6.121], [2.906, 4.525, 8.036], [1.348, 0.904, 10.613], [0.042, 10.028, 6.108], [9.756, 1.379, 12.81], [2.742, 3.774, 11.827], [6.75, 5.894, 5.38], [3.056, 5.587, 9.227], [5.401, 9.76, 12.301], [1.043, 8.726, 6.315], [3.305, 9.735, 10.802], [2.514, 9.02, 5.756], [9.442, 9.755, 8.441], [0.352, 1.744, 9.647], [4.476, 9.098, 7.659], [3.72, 6.872, 15.506], [7.927, 3.803, 6.693], [7.816, 2.288, 15.716], [8.487, 1.21, 6.89], [9.108, 4.841, 11.517], [0.931, 3.236, 9.822], [0.017, 8.71, 9.065], [8.545, 6.034, 12.445], [3.513, 2.834, 6.099], [1.079, 6.021, 16.282], [8.665, 1.87, 11.74], [0.571, 7.324, 5.654], [4.574, 1.642, 6.472], [4.758, 7.742, 8.493], [1.397, 4.267, 10.962], [9.328, 1.639, 10.253], [5.734, 0.225, 9.956], [4.796, 9.114, 17.944], [0.358, 5.767, 6.093], [0.182, 4.544, 11.988], [0.759, 8.966, 10.451], [5.62, 6.753, 7.556], [9.351, 6.058, 8.619], [1.754, 5.621, 10.178], [9.036, 5.066, 9.896], [4.083, 9.208, 6.078], [4.299, 5.112, 10.144], [8.111, 6.118, 14.045], [9.804, 0.37, 7.312], [9.614, 7.43, 9.38], [4.896, 7.964, 5.354], [0.142, 5.61, 7.714], [4.504, 1.344, 8.077], [7.241, 1.183, 12.08], [8.416, 4.58, 14.607], [0.369, 1.413, 8.017], [4.37, 0.25, 5.654], [4.381, 3.924, 11.24], [9.456, 5.36, 5.358], [10.204, 5.421, 16.86], [3.315, 7.041, 8.659], [1.764, 9.955, 11.228], [6.31, 0.331, 13.15], [8.207, 6.273, 7.505], [3.06, 4.377, 6.413], [7.349, 2.369, 7.102], [4.87, 5.283, 19.596], [10.034, 5.185, 23.59], [6.537, 7.992, 23.645], [6.472, 7.836, 18.246], [1.288, 9.143, 23.214], [10.036, 10.434, 23.591], [8.285, 3.892, 23.219], [3.064, 6.191, 20.07], [1.286, 7.673, 21.824], [1.284, 5.148, 21.632], [3.035, 5.185, 23.586], [6.586, 6.479, 19.982], [6.663, 9.214, 19.664], [3.036, 1.309, 22.116], [1.489, 5.377, 14.893], [8.288, 9.142, 23.219], [6.533, 2.742, 23.646], [6.535, 1.306, 22.121], [1.285, 3.893, 23.214], [8.283, 2.421, 21.832], [10.009, 0.972, 20.046], [3.037, 6.559, 22.116], [8.377, 10.417, 19.476], [4.794, 10.398, 21.633], [8.538, 3.657, 18.021], [3.037, 7.995, 23.641], [4.791, 5.149, 21.634], [4.786, 3.892, 23.216], [3.117, 0.976, 19.917], [2.914, 2.847, 16.346], [0.514, 0.724, 14.159], [8.286, 7.672, 21.83], [8.042, 6.527, 17.908], [1.2, 3.493, 18.994], [8.285, 5.145, 21.636], [2.633, 2.304, 18.304], [6.668, 2.579, 17.939], [3.231, 8.05, 17.196], [4.788, 7.673, 21.828], [10.034, 1.306, 22.119], [6.487, 3.988, 19.425], [0.999, 7.645, 16.167], [1.484, 0.76, 17.805], [4.812, 1.359, 17.784], [8.285, 10.396, 21.636], [1.033, 10.136, 19.328], [6.535, 5.183, 23.593], [2.159, 5.884, 17.535], [5.875, 3.766, 16.51], [3.101, 9.463, 15.707], [1.284, 10.398, 21.632], [8.216, 5.182, 19.359], [10.039, 7.994, 23.642], [1.346, 5.345, 19.447], [4.789, 9.143, 23.216], [1.284, 2.422, 21.825], [9.308, 3.603, 16.079], [10.116, 10.064, 15.409], [6.49, 1.277, 19.947], [7.867, 0.924, 17.86], [6.537, 6.556, 22.12], [4.786, 2.423, 21.826], [10.035, 6.557, 22.118], [6.536, 10.433, 23.595], [3.037, 10.435, 23.584], [0.243, 2.592, 15.157], [3.034, 2.745, 23.64], [2.168, 8.607, 18.785], [4.966, 0.063, 19.423], [7.635, 8.827, 16.955], [10.036, 2.744, 23.643], [9.802, 9.193, 18.727], [4.029, 4.851, 16.56], [4.579, 6.123, 13.638], [9.324, 7.724, 16.753], [10.036, 6.045, 19.911], [2.191, 8.106, 14.218], [8.317, 3.466, 11.873], [8.923, 7.187, 14.9], [2.184, 3.48, 14.263], [2.418, 1.374, 14.135], [5.298, 8.192, 9.965], [6.505, 6.098, 14.21], [7.153, 10.0, 14.184], [3.89, 0.941, 15.577], [3.293, 7.207, 12.788], [4.14, 4.3, 14.514], [4.86, 6.521, 17.926], [3.892, 3.922, 18.623], [8.15, 0.1, 15.851], [5.364, 4.353, 12.398], [6.299, 3.56, 14.372]]}, "structure_after_r2SCAN": {"cell_angstrom": [10.5, 10.5, 29.0], "elements": "Si Si Si O O O O O Si O O O O O O O O O Si O Si O O O Si O O O O O Si O Si O O Si Si O Si Si Si O O O Si O O O Si O O Si O Si Si O O O O O O O O Si O O O Si Si O Si Si Hf O O Hf Hf O Hf O O O O O O Hf O Hf O Hf Hf O O Hf Hf O O O O Hf O O Hf O O O O Hf Hf Hf O Hf O O O O O Hf O O O O O Hf O Hf Hf O Hf O O O Hf O Hf O O O O O Hf O O O Lu Sc Sc O Lu O O Lu O O O O Lu O O O O Lu O Lu", "tags": "10100011001001011011010010101011010110001111011001101101000110010101100012212221222112122222121212221112112111221111212111212122111122222121112111111111111111111111", "positions_angstrom": [[5.012, 9.546, 10.699], [5.356, 6.507, 5.973], [5.516, 1.617, 9.292], [4.18, 5.397, 5.812], [1.628, 4.806, 5.74], [1.114, 8.47, 7.907], [5.724, 1.459, 13.924], [4.836, 2.479, 10.472], [8.049, 5.33, 6.185], [6.78, 2.412, 8.638], [1.682, 9.728, 12.717], [6.089, 2.103, 6.121], [2.906, 4.525, 8.036], [1.472, 0.904, 10.558], [0.042, 10.028, 6.108], [9.908, 1.296, 12.8], [2.937, 3.781, 11.776], [6.75, 5.894, 5.38], [3.115, 5.579, 9.213], [5.466, 9.789, 12.229], [1.043, 8.726, 6.315], [3.404, 9.71, 10.627], [2.514, 9.02, 5.756], [9.442, 9.755, 8.441], [0.48, 1.769, 9.613], [4.476, 9.098, 7.659], [4.148, 6.845, 15.24], [7.927, 3.803, 6.693], [8.227, 2.315, 15.396], [8.487, 1.21, 6.89], [9.243, 4.777, 11.461], [1.146, 3.224, 9.752], [0.017, 8.71, 9.065], [8.794, 6.079, 12.285], [3.513, 2.834, 6.099], [1.52, 6.011, 16.01], [8.833, 1.836, 11.735], [0.571, 7.324, 5.654], [4.574, 1.642, 6.472], [4.758, 7.742, 8.493], [1.551, 4.225, 10.937], [9.479, 1.719, 10.246], [5.844, 0.16, 9.861], [5.265, 9.122, 17.69], [0.358, 5.767, 6.093], [0.299, 4.402, 11.922], [0.798, 8.98, 10.425], [5.62, 6.753, 7.556], [9.351, 6.058, 8.619], [1.863, 5.625, 10.225], [9.102, 4.986, 9.846], [4.083, 9.208, 6.078], [4.419, 5.061, 10.006], [8.458, 6.195, 13.904], [9.804, 0.37, 7.312], [9.621, 7.423, 9.392], [4.896, 7.964, 5.354], [0.142, 5.61, 7.714], [4.504, 1.344, 8.077], [7.428, 1.084, 11.946], [8.814, 4.672, 14.439], [0.369, 1.413, 8.017], [4.37, 0.25, 5.654], [4.563, 3.918, 11.135], [9.456, 5.36, 5.358], [10.676, 5.378, 16.604], [3.315, 7.041, 8.659], [1.891, 9.938, 11.113], [6.485, 0.285, 13.034], [8.207, 6.273, 7.505], [3.06, 4.377, 6.413], [7.349, 2.369, 7.102], [5.404, 5.304, 19.306], [10.585, 5.181, 23.286], [7.088, 7.988, 23.341], [6.968, 7.859, 17.978], [1.839, 9.139, 22.91], [10.587, 10.43, 23.287], [8.836, 3.888, 22.915], [3.604, 6.209, 19.769], [1.837, 7.669, 21.52], [1.835, 5.144, 21.328], [3.586, 5.181, 23.282], [7.113, 6.507, 19.686], [7.187, 9.243, 19.382], [3.587, 1.305, 21.812], [1.902, 5.434, 14.578], [8.839, 9.138, 22.915], [7.084, 2.738, 23.342], [7.086, 1.302, 21.817], [1.836, 3.889, 22.91], [8.834, 2.417, 21.528], [10.558, 0.962, 19.727], [3.588, 6.555, 21.812], [8.915, 10.428, 19.146], [5.345, 10.394, 21.329], [9.027, 3.666, 17.76], [3.588, 7.991, 23.337], [5.342, 5.145, 21.33], [5.337, 3.888, 22.912], [3.639, 0.978, 19.642], [3.354, 2.889, 16.148], [0.852, 0.722, 14.025], [8.838, 7.668, 21.526], [8.57, 6.596, 17.63], [1.689, 3.507, 18.762], [8.836, 5.141, 21.332], [3.121, 2.345, 18.086], [7.145, 2.606, 17.699], [3.726, 8.017, 16.931], [5.34, 7.669, 21.524], [10.585, 1.302, 21.814], [7.02, 4.027, 19.162], [1.44, 7.637, 15.94], [2.14, 0.704, 17.477], [5.336, 1.362, 17.507], [8.836, 10.392, 21.332], [1.586, 10.128, 19.024], [7.086, 5.179, 23.289], [2.639, 5.857, 17.236], [6.38, 3.834, 16.289], [3.535, 9.392, 15.444], [1.835, 10.394, 21.328], [8.753, 5.224, 19.05], [10.59, 7.99, 23.338], [1.871, 5.37, 19.164], [5.341, 9.139, 22.912], [1.835, 2.418, 21.52], [9.716, 3.628, 15.828], [10.471, 10.041, 15.272], [7.02, 1.298, 19.65], [8.4, 0.985, 17.568], [7.088, 6.552, 21.816], [5.338, 2.419, 21.522], [10.586, 6.553, 21.813], [7.087, 10.429, 23.29], [3.588, 10.431, 23.28], [0.659, 2.608, 14.95], [3.585, 2.741, 23.336], [2.639, 8.547, 18.519], [5.496, 0.074, 19.135], [8.107, 8.924, 16.747], [10.587, 2.74, 23.339], [10.345, 9.2, 18.412], [4.524, 4.855, 16.314], [4.977, 6.13, 13.4], [9.836, 7.874, 16.505], [10.571, 6.078, 19.615], [2.582, 8.05, 13.975], [8.429, 3.428, 11.946], [9.315, 7.277, 14.684], [2.603, 3.457, 14.112], [2.766, 1.33, 13.98], [5.384, 8.145, 9.935], [6.858, 6.134, 14.08], [7.303, 9.893, 14.044], [4.227, 0.888, 15.442], [3.704, 7.227, 12.519], [4.566, 4.288, 14.296], [5.366, 6.534, 17.633], [4.418, 3.903, 18.399], [8.486, 0.146, 15.551], [5.665, 4.398, 12.156], [6.716, 3.563, 14.13]]}, "run_times": ["melt and quench of 2 cells with the learned potential PET-MAD, 64 runs (164 atoms): 2,024 to 5,140 s each on 4 vCPUs (AMD EPYC, Intel Xeon).", "r²SCAN relaxation, 128 runs (164 atoms): 130 to 1,020 s each on 16 vCPUs (AMD EPYC, Intel Xeon).", "HSE06 single point, 4 runs (164 atoms): 425 to 596 s each on 16 vCPUs (AMD EPYC)."]}